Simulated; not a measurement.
{"series": "Selective deposition: TiCl₄ [titanium tetrachloride] on each surface", "what_changes": "the surface", "about": "These values are gathered from the members' own records, and the series may have further members that aren't given here. A pair of members is compared in the methods that have both. The methods disagree on it if two put it in opposite orders, each by more than any stated margin, and it's otherwise too close to tell if one is within that margin. Signs are counted likewise. A percentage is null where the mean size is within the margin. Agreement between methods doesn't show that they're right.", "quantities": [{"quantity": "the whole molecule's adsorption energy, in eV", "methods_and_checks": ["Plane-wave PAW DFT on slabs in the DFT code. Learned potentials proposed the structures, r²SCAN+rVV10 converged them, and any other method is a single point on those. Energies have no zero-point terms. The fastest of the searched reactions is taken for each member, by transition-state theory at 250 °C and 10 Pa, so its sort can change along the series. No rate can exceed the gas's collisions with a site. A star marks what is bound to the surface, and an amorphous face is one small patch, whose sites may not be typical. A product can fall back until its by-product leaves, or until a further step uses it up, which is assumed to take a second. An H atom that splits off an arriving molecule on a metal is assumed not to return. This method's transition states missed our check against measurements: r²SCAN+rVV10 put 18 of 19, mostly of small molecules on silicon and metals, lower against the gas than experiments do, and was off by 0.38 eV on average (76% of their mean size, or 3.7 decades in a rate at 250 °C), and rev-vdW-DF2 by 0.30 eV (59%). A second check judged r²SCAN+rVV10's mean errors by pass marks that we fixed beforehand. Its measurements are mostly of small molecules, and its desorptions mostly of weakly bound ones, near 200 K. The 55 free-energy barriers to desorption from metals were 22% off, mostly too high, which passes, but is no better than guessing one value for all (rev-vdW-DF2 was 30% off, mostly too low, and misses). Without Au and Ag r²SCAN+rVV10's error is 32%, which would miss. The 31 on bare oxides and graphite were 18% off, which passes (rev-vdW-DF2 was 29% off, and misses). The 20 prefactors of desorption were 1.5 decades off, mostly too high, which only just passes, but is no better than guessing one value for all. The 16 free-energy barriers to a first reaction on metals were 26% off, mostly too low, which misses (rev-vdW-DF2 was 26% off, mostly too low, and misses). The 14 free-energy barriers to a layer's decomposition on metals were 51% off, mostly too high, which misses, and is no better than guessing one value for all (rev-vdW-DF2 was 50% off, and misses). The worst was four times too high, in a perfect layer that left its fragments no free site, and 3 more layers gave no value. The 10 chances that a precursor reacts at a collision were 4.2 decades off, too high in 8, which misses, and is no better than guessing one value for all (rev-vdW-DF2 was 4.0 decades off, too high in 8, and misses). About half of those references are our estimates from the dose that saturates a face, whereas the calculation is for its best site. The 12 chances that H₂ or CH₄ reacts at a collision with a metal were 1.6 decades off, too high in 12, which passes (rev-vdW-DF2 was 1.0 decades off, too high in 10, and passes). The 43 full layers' densities were 27% off, which misses. On metals the outcome was right for 42 of 43 molecules that react on heating, and 18 of 27 that leave whole, which misses. Another 5 of its slowest cases hadn't ended. No rate was checked for a precursor of Mo, Ru or Hf, on a native oxide, or for any precursor on a layer. These are calculated steps on ideal slabs, and no forecast of whether or where a film grows, even where the methods agree. A rule that we built on such steps called 22 of 50 published cases of selective deposition rightly (44%), where always saying “no selectivity” gets 25."], "members": [{"member": "Cu₂O(100) with 5.6 bridging OH per nm² (a model of copper's native oxide)", "note": "The face has rearranged under the bound molecule, in that 1 of its Cu–O bonds parted. The binding includes that, and no barrier to it was searched for.", "r²SCAN+rVV10": -1.32, "rev-vdW-DF2": -0.93, "optB88-vdW": -1.09, "HSE06-D3(BJ)": -1.24}, {"member": "TiN(111), with a full layer of O in the places of the next N, and H on one O in three", "note": "Our oxidised TiN ends in a closed, ordered layer, in which each O is bonded to three Ti, with no terminal OH or open Ti. In r²SCAN+rVV10 at 250 °C, eight inhibitors reacted 3 to 26 decades more slowly on it than on our amorphous TiO₂, so a real, disordered oxide on TiN may be far more reactive.", "r²SCAN+rVV10": -0.91, "rev-vdW-DF2": -0.73, "optB88-vdW": -0.91}, {"member": "a disordered RuO₂ layer on Ru(0001), with 3.8 OH per nm² (a model of ruthenium's native oxide)", "r²SCAN+rVV10": -2.2, "rev-vdW-DF2": -2.01, "optB88-vdW": -2.15}, {"member": "amorphous Al₂O₃ with 7.2 OH per nm²", "r²SCAN+rVV10": -1.6, "rev-vdW-DF2": -1.27, "optB88-vdW": -1.52, "HSE06-D3(BJ)": -1.75, "ωB97M-V": -1.71}, {"member": "amorphous HfO₂ with 6.7 OH per nm²", "note": "One of the face's protons moved to, or well towards, another atom under the bound molecule. The binding includes that, and no barrier to it was searched for. The bound molecule has a bond far longer than in the gas (Ti–Cl, by 23%), so it's only loosely called whole.", "r²SCAN+rVV10": -2.24, "rev-vdW-DF2": -1.76, "optB88-vdW": -1.94, "HSE06-D3(BJ)": -2.45, "ωB97M-V": -2.33}, {"member": "amorphous TiO₂ with 4.1 OH per nm²", "note": "The bound molecule has a bond far longer than in the gas (Ti–Cl, by 22%), so it's only loosely called whole.", "r²SCAN+rVV10": -1.56, "rev-vdW-DF2": -1.23, "optB88-vdW": -1.43, "HSE06-D3(BJ)": -1.8, "ωB97M-V": -1.59}, {"member": "bare Co(0001)", "r²SCAN+rVV10": -2.69, "rev-vdW-DF2": -2.35, "optB88-vdW": -2.33}, {"member": "bare Mo(110)", "note": "The bound molecule has a bond far longer than in the gas (Ti–Cl, by 23%), so it's only loosely called whole.", "r²SCAN+rVV10": -4.02, "rev-vdW-DF2": -3.62, "optB88-vdW": -3.56}, {"member": "bare Ru(0001)", "r²SCAN+rVV10": -3.53, "rev-vdW-DF2": -2.96, "optB88-vdW": -2.89}, {"member": "bare TiN(100)", "r²SCAN+rVV10": -4.39, "rev-vdW-DF2": -3.84, "optB88-vdW": -4.01}, {"member": "bare W(110)", "r²SCAN+rVV10": -3.78, "rev-vdW-DF2": -3.39, "optB88-vdW": -3.31}, {"member": "methylated amorphous SiO₂ (a model of SiOCH), with 2.8 Si–CH₃ and 1.4 OH per nm²", "r²SCAN+rVV10": -0.58, "rev-vdW-DF2": -0.43, "optB88-vdW": -0.64, "HSE06-D3(BJ)": -0.7, "ωB97M-V": -0.62}], "agreement": {"margin": 0.03, "all methods": {"on_each_member's_sign": {"agree": 12, "disagree": 0}, "on_each_pair's_order": {"agree": 64, "disagree": 2}}, "rev-vdW-DF2 against r²SCAN+rVV10": {"on_each_member's_sign": {"agree": 12, "disagree": 0}, "on_each_pair's_order": {"agree": 65, "disagree": 1}, "mean_difference": 0.358, "mean_absolute_difference_as_percent_of_the_mean_size": 14.9, "mean_absolute_difference_in_changes_between_members_as_percent_of_their_mean_size": 10.5}, "optB88-vdW against r²SCAN+rVV10": {"on_each_member's_sign": {"agree": 12, "disagree": 0}, "on_each_pair's_order": {"agree": 65, "disagree": 1}, "mean_difference": 0.253, "mean_absolute_difference_as_percent_of_the_mean_size": 11.0, "mean_absolute_difference_in_changes_between_members_as_percent_of_their_mean_size": 17.0}, "HSE06-D3(BJ) against r²SCAN+rVV10": {"on_each_member's_sign": {"agree": 5, "disagree": 0}, "on_each_pair's_order": {"agree": 9, "disagree": 1}, "mean_difference": -0.128, "mean_absolute_difference_as_percent_of_the_mean_size": 11.0, "mean_absolute_difference_in_changes_between_members_as_percent_of_their_mean_size": 20.3}, "ωB97M-V against r²SCAN+rVV10": {"on_each_member's_sign": {"agree": 4, "disagree": 0}, "on_each_pair's_order": {"agree": 6, "disagree": 0}, "mean_difference": -0.0675, "mean_absolute_difference_as_percent_of_the_mean_size": 4.5, "mean_absolute_difference_in_changes_between_members_as_percent_of_their_mean_size": 5.8}}}, {"quantity": "the energy of the fastest reaction's top, from the reactants, in eV", "methods_and_checks": ["Plane-wave PAW DFT on slabs in the DFT code. Learned potentials proposed the structures, r²SCAN+rVV10 converged them, and any other method is a single point on those. Energies have no zero-point terms. The fastest of the searched reactions is taken for each member, by transition-state theory at 250 °C and 10 Pa, so its sort can change along the series. No rate can exceed the gas's collisions with a site. A star marks what is bound to the surface, and an amorphous face is one small patch, whose sites may not be typical. A product can fall back until its by-product leaves, or until a further step uses it up, which is assumed to take a second. An H atom that splits off an arriving molecule on a metal is assumed not to return. This method's transition states missed our check against measurements: r²SCAN+rVV10 put 18 of 19, mostly of small molecules on silicon and metals, lower against the gas than experiments do, and was off by 0.38 eV on average (76% of their mean size, or 3.7 decades in a rate at 250 °C), and rev-vdW-DF2 by 0.30 eV (59%). A second check judged r²SCAN+rVV10's mean errors by pass marks that we fixed beforehand. Its measurements are mostly of small molecules, and its desorptions mostly of weakly bound ones, near 200 K. The 55 free-energy barriers to desorption from metals were 22% off, mostly too high, which passes, but is no better than guessing one value for all (rev-vdW-DF2 was 30% off, mostly too low, and misses). Without Au and Ag r²SCAN+rVV10's error is 32%, which would miss. The 31 on bare oxides and graphite were 18% off, which passes (rev-vdW-DF2 was 29% off, and misses). The 20 prefactors of desorption were 1.5 decades off, mostly too high, which only just passes, but is no better than guessing one value for all. The 16 free-energy barriers to a first reaction on metals were 26% off, mostly too low, which misses (rev-vdW-DF2 was 26% off, mostly too low, and misses). The 14 free-energy barriers to a layer's decomposition on metals were 51% off, mostly too high, which misses, and is no better than guessing one value for all (rev-vdW-DF2 was 50% off, and misses). The worst was four times too high, in a perfect layer that left its fragments no free site, and 3 more layers gave no value. The 10 chances that a precursor reacts at a collision were 4.2 decades off, too high in 8, which misses, and is no better than guessing one value for all (rev-vdW-DF2 was 4.0 decades off, too high in 8, and misses). About half of those references are our estimates from the dose that saturates a face, whereas the calculation is for its best site. The 12 chances that H₂ or CH₄ reacts at a collision with a metal were 1.6 decades off, too high in 12, which passes (rev-vdW-DF2 was 1.0 decades off, too high in 10, and passes). The 43 full layers' densities were 27% off, which misses. On metals the outcome was right for 42 of 43 molecules that react on heating, and 18 of 27 that leave whole, which misses. Another 5 of its slowest cases hadn't ended. No rate was checked for a precursor of Mo, Ru or Hf, on a native oxide, or for any precursor on a layer. These are calculated steps on ideal slabs, and no forecast of whether or where a film grows, even where the methods agree. A rule that we built on such steps called 22 of 50 published cases of selective deposition rightly (44%), where always saying “no selectivity” gets 25."], "members": [{"member": "Cu₂O(100) with 5.6 bridging OH per nm² (a model of copper's native oxide)", "note": "O–H* + TiCl₄ → O–TiCl₃* + HCl. Bonds other than its own changed too, and the energies include that. The face has rearranged under the bound molecule, in that 1 of its Cu–O bonds parted. The binding includes that, and no barrier to it was searched for.", "r²SCAN+rVV10": -0.75, "rev-vdW-DF2": -0.41, "optB88-vdW": -0.58, "HSE06-D3(BJ)": -0.72}, {"member": "TiN(111), with a full layer of O in the places of the next N, and H on one O in three", "note": "O–H* + TiCl₄ → O–TiCl₃* + HCl. Our oxidised TiN ends in a closed, ordered layer, in which each O is bonded to three Ti, with no terminal OH or open Ti. In r²SCAN+rVV10 at 250 °C, eight inhibitors reacted 3 to 26 decades more slowly on it than on our amorphous TiO₂, so a real, disordered oxide on TiN may be far more reactive.", "r²SCAN+rVV10": -0.36, "rev-vdW-DF2": -0.23, "optB88-vdW": -0.44}, {"member": "a disordered RuO₂ layer on Ru(0001), with 3.8 OH per nm² (a model of ruthenium's native oxide)", "note": "O–H* + TiCl₄ → O–TiCl₃* + HCl. In r²SCAN+rVV10 its products lie 0.29 eV above that top, which can matter more to its rate.", "r²SCAN+rVV10": -1.09, "rev-vdW-DF2": -0.66, "optB88-vdW": -0.86}, {"member": "amorphous Al₂O₃ with 7.2 OH per nm²", "note": "O–H* + TiCl₄ → O–TiCl₃* + HCl. In r²SCAN+rVV10 its products lie 0.24 eV above that top, which can matter more to its rate.", "r²SCAN+rVV10": -1.1, "rev-vdW-DF2": -0.73, "optB88-vdW": -0.92, "HSE06-D3(BJ)": -1.32, "ωB97M-V": -1.12}, {"member": "amorphous HfO₂ with 6.7 OH per nm²", "note": "O–H* + TiCl₄ → O–TiCl₃* + HCl. One of the face's protons moved to, or well towards, another atom under the bound molecule. The binding includes that, and no barrier to it was searched for. The bound molecule has a bond far longer than in the gas (Ti–Cl, by 23%), so it's only loosely called whole.", "r²SCAN+rVV10": -1.36, "rev-vdW-DF2": -1.0, "optB88-vdW": -1.16, "HSE06-D3(BJ)": -1.55, "ωB97M-V": -1.34}, {"member": "amorphous TiO₂ with 4.1 OH per nm²", "note": "O–H* + TiCl₄ → O–TiCl₃* + HCl. One of its bonds parts where no saddle was located, so its saddle is that of another stage. In r²SCAN+rVV10 its products lie 0.29 eV above that top, which can matter more to its rate. The bound molecule has a bond far longer than in the gas (Ti–Cl, by 22%), so it's only loosely called whole.", "r²SCAN+rVV10": -1.08, "rev-vdW-DF2": -0.8, "optB88-vdW": -1.0, "HSE06-D3(BJ)": -1.3, "ωB97M-V": -0.98}, {"member": "bare Co(0001)", "note": "TiCl₄ → TiCl₃* + Cl*.", "r²SCAN+rVV10": -2.49, "rev-vdW-DF2": -2.12, "optB88-vdW": -2.1}, {"member": "bare Mo(110)", "note": "TiCl₄ → TiCl₂* + Cl* + Cl*, in which further bonds part too. Its top has no imaginary vibration among the atoms that were moved, so it's very flat, or needs more of the face to move. One of its bonds parts where no saddle was located, so its saddle is that of another stage. Its saddle is very loose, or another motion's. Bonds other than its own changed too, and the energies include that. The bound molecule has a bond far longer than in the gas (Ti–Cl, by 23%), so it's only loosely called whole.", "r²SCAN+rVV10": -4.06, "rev-vdW-DF2": -3.65, "optB88-vdW": -3.6}, {"member": "bare Ru(0001)", "note": "TiCl₄ → TiCl₃* + Cl*. One of its bonds parts where no saddle was located, so its saddle is that of another stage.", "r²SCAN+rVV10": -3.33, "rev-vdW-DF2": -2.77, "optB88-vdW": -2.67}, {"member": "bare TiN(100)", "note": "TiCl₄ → TiCl₃* + Cl*.", "r²SCAN+rVV10": -3.12, "rev-vdW-DF2": -2.61, "optB88-vdW": -2.8}, {"member": "bare W(110)", "note": "TiCl₄ → TiCl₂* + Cl* + Cl*, in which further bonds part too. A path with no barrier was found. Bonds other than its own changed too, and the energies include that."}, {"member": "methylated amorphous SiO₂ (a model of SiOCH), with 2.8 Si–CH₃ and 1.4 OH per nm²", "note": "O–H* + TiCl₄ → O–TiCl₃* + HCl.", "r²SCAN+rVV10": 0.0, "rev-vdW-DF2": 0.06, "optB88-vdW": -0.1, "HSE06-D3(BJ)": -0.1, "ωB97M-V": 0.1}], "agreement": {"margin": 0.03, "all methods": {"on_each_member's_sign": {"agree": 10, "disagree": 1}, "on_each_pair's_order": {"agree": 51, "disagree": 2, "too_close_to_tell": 2}}, "rev-vdW-DF2 against r²SCAN+rVV10": {"on_each_member's_sign": {"agree": 10, "disagree": 0, "too_close_to_tell": 1}, "on_each_pair's_order": {"agree": 52, "disagree": 0, "too_close_to_tell": 3}, "mean_difference": 0.347, "mean_absolute_difference_as_percent_of_the_mean_size": 20.4, "mean_absolute_difference_in_changes_between_members_as_percent_of_their_mean_size": 10.9}, "optB88-vdW against r²SCAN+rVV10": {"on_each_member's_sign": {"agree": 10, "disagree": 0, "too_close_to_tell": 1}, "on_each_pair's_order": {"agree": 51, "disagree": 1, "too_close_to_tell": 3}, "mean_difference": 0.228, "mean_absolute_difference_as_percent_of_the_mean_size": 15.3, "mean_absolute_difference_in_changes_between_members_as_percent_of_their_mean_size": 17.1}, "HSE06-D3(BJ) against r²SCAN+rVV10": {"on_each_member's_sign": {"agree": 4, "disagree": 0, "too_close_to_tell": 1}, "on_each_pair's_order": {"agree": 9, "disagree": 0, "too_close_to_tell": 1}, "mean_difference": -0.14, "mean_absolute_difference_as_percent_of_the_mean_size": 17.7, "mean_absolute_difference_in_changes_between_members_as_percent_of_their_mean_size": 20.2}, "ωB97M-V against r²SCAN+rVV10": {"on_each_member's_sign": {"agree": 3, "disagree": 0, "too_close_to_tell": 1}, "on_each_pair's_order": {"agree": 5, "disagree": 0, "too_close_to_tell": 1}, "mean_difference": 0.05, "mean_absolute_difference_as_percent_of_the_mean_size": 6.8, "mean_absolute_difference_in_changes_between_members_as_percent_of_their_mean_size": 10.7}}}, {"quantity": "the fastest reaction's barrier from the bound molecule, in eV", "methods_and_checks": ["Plane-wave PAW DFT on slabs in the DFT code. Learned potentials proposed the structures, r²SCAN+rVV10 converged them, and any other method is a single point on those. Energies have no zero-point terms. The fastest of the searched reactions is taken for each member, by transition-state theory at 250 °C and 10 Pa, so its sort can change along the series. No rate can exceed the gas's collisions with a site. A star marks what is bound to the surface, and an amorphous face is one small patch, whose sites may not be typical. A product can fall back until its by-product leaves, or until a further step uses it up, which is assumed to take a second. An H atom that splits off an arriving molecule on a metal is assumed not to return. This method's transition states missed our check against measurements: r²SCAN+rVV10 put 18 of 19, mostly of small molecules on silicon and metals, lower against the gas than experiments do, and was off by 0.38 eV on average (76% of their mean size, or 3.7 decades in a rate at 250 °C), and rev-vdW-DF2 by 0.30 eV (59%). A second check judged r²SCAN+rVV10's mean errors by pass marks that we fixed beforehand. Its measurements are mostly of small molecules, and its desorptions mostly of weakly bound ones, near 200 K. The 55 free-energy barriers to desorption from metals were 22% off, mostly too high, which passes, but is no better than guessing one value for all (rev-vdW-DF2 was 30% off, mostly too low, and misses). Without Au and Ag r²SCAN+rVV10's error is 32%, which would miss. The 31 on bare oxides and graphite were 18% off, which passes (rev-vdW-DF2 was 29% off, and misses). The 20 prefactors of desorption were 1.5 decades off, mostly too high, which only just passes, but is no better than guessing one value for all. The 16 free-energy barriers to a first reaction on metals were 26% off, mostly too low, which misses (rev-vdW-DF2 was 26% off, mostly too low, and misses). The 14 free-energy barriers to a layer's decomposition on metals were 51% off, mostly too high, which misses, and is no better than guessing one value for all (rev-vdW-DF2 was 50% off, and misses). The worst was four times too high, in a perfect layer that left its fragments no free site, and 3 more layers gave no value. The 10 chances that a precursor reacts at a collision were 4.2 decades off, too high in 8, which misses, and is no better than guessing one value for all (rev-vdW-DF2 was 4.0 decades off, too high in 8, and misses). About half of those references are our estimates from the dose that saturates a face, whereas the calculation is for its best site. The 12 chances that H₂ or CH₄ reacts at a collision with a metal were 1.6 decades off, too high in 12, which passes (rev-vdW-DF2 was 1.0 decades off, too high in 10, and passes). The 43 full layers' densities were 27% off, which misses. On metals the outcome was right for 42 of 43 molecules that react on heating, and 18 of 27 that leave whole, which misses. Another 5 of its slowest cases hadn't ended. No rate was checked for a precursor of Mo, Ru or Hf, on a native oxide, or for any precursor on a layer. These are calculated steps on ideal slabs, and no forecast of whether or where a film grows, even where the methods agree. A rule that we built on such steps called 22 of 50 published cases of selective deposition rightly (44%), where always saying “no selectivity” gets 25."], "members": [{"member": "Cu₂O(100) with 5.6 bridging OH per nm² (a model of copper's native oxide)", "note": "O–H* + TiCl₄ → O–TiCl₃* + HCl. Bonds other than its own changed too, and the energies include that. The face has rearranged under the bound molecule, in that 1 of its Cu–O bonds parted. The binding includes that, and no barrier to it was searched for.", "r²SCAN+rVV10": 0.57, "rev-vdW-DF2": 0.52, "optB88-vdW": 0.5, "HSE06-D3(BJ)": 0.52}, {"member": "TiN(111), with a full layer of O in the places of the next N, and H on one O in three", "note": "O–H* + TiCl₄ → O–TiCl₃* + HCl. Our oxidised TiN ends in a closed, ordered layer, in which each O is bonded to three Ti, with no terminal OH or open Ti. In r²SCAN+rVV10 at 250 °C, eight inhibitors reacted 3 to 26 decades more slowly on it than on our amorphous TiO₂, so a real, disordered oxide on TiN may be far more reactive.", "r²SCAN+rVV10": 0.56, "rev-vdW-DF2": 0.49, "optB88-vdW": 0.47}, {"member": "a disordered RuO₂ layer on Ru(0001), with 3.8 OH per nm² (a model of ruthenium's native oxide)", "note": "O–H* + TiCl₄ → O–TiCl₃* + HCl. In r²SCAN+rVV10 its products lie 0.29 eV above that top, which can matter more to its rate.", "r²SCAN+rVV10": 1.12, "rev-vdW-DF2": 1.34, "optB88-vdW": 1.3}, {"member": "amorphous Al₂O₃ with 7.2 OH per nm²", "note": "O–H* + TiCl₄ → O–TiCl₃* + HCl. In r²SCAN+rVV10 its products lie 0.24 eV above that top, which can matter more to its rate.", "r²SCAN+rVV10": 0.49, "rev-vdW-DF2": 0.54, "optB88-vdW": 0.59, "HSE06-D3(BJ)": 0.43, "ωB97M-V": 0.59}, {"member": "amorphous HfO₂ with 6.7 OH per nm²", "note": "O–H* + TiCl₄ → O–TiCl₃* + HCl. One of the face's protons moved to, or well towards, another atom under the bound molecule. The binding includes that, and no barrier to it was searched for. The bound molecule has a bond far longer than in the gas (Ti–Cl, by 23%), so it's only loosely called whole.", "r²SCAN+rVV10": 0.89, "rev-vdW-DF2": 0.75, "optB88-vdW": 0.78, "HSE06-D3(BJ)": 0.9, "ωB97M-V": 0.99}, {"member": "amorphous TiO₂ with 4.1 OH per nm²", "note": "O–H* + TiCl₄ → O–TiCl₃* + HCl. One of its bonds parts where no saddle was located, so its saddle is that of another stage. In r²SCAN+rVV10 its products lie 0.29 eV above that top, which can matter more to its rate. The bound molecule has a bond far longer than in the gas (Ti–Cl, by 22%), so it's only loosely called whole.", "r²SCAN+rVV10": 0.48, "rev-vdW-DF2": 0.42, "optB88-vdW": 0.43, "HSE06-D3(BJ)": 0.5, "ωB97M-V": 0.6}, {"member": "bare Co(0001)", "note": "TiCl₄ → TiCl₃* + Cl*.", "r²SCAN+rVV10": 0.2, "rev-vdW-DF2": 0.24, "optB88-vdW": 0.23}, {"member": "bare Ru(0001)", "note": "TiCl₄ → TiCl₃* + Cl*. One of its bonds parts where no saddle was located, so its saddle is that of another stage.", "r²SCAN+rVV10": 0.2, "rev-vdW-DF2": 0.19, "optB88-vdW": 0.22}, {"member": "bare TiN(100)", "note": "TiCl₄ → TiCl₃* + Cl*.", "r²SCAN+rVV10": 1.26, "rev-vdW-DF2": 1.23, "optB88-vdW": 1.2}, {"member": "methylated amorphous SiO₂ (a model of SiOCH), with 2.8 Si–CH₃ and 1.4 OH per nm²", "note": "O–H* + TiCl₄ → O–TiCl₃* + HCl.", "r²SCAN+rVV10": 0.59, "rev-vdW-DF2": 0.5, "optB88-vdW": 0.55, "HSE06-D3(BJ)": 0.6, "ωB97M-V": 0.72}], "agreement": {"margin": 0.03, "all methods": {"on_each_member's_sign": {"agree": 10, "disagree": 0}, "on_each_pair's_order": {"agree": 35, "disagree": 5, "too_close_to_tell": 5}}, "rev-vdW-DF2 against r²SCAN+rVV10": {"on_each_member's_sign": {"agree": 10, "disagree": 0}, "on_each_pair's_order": {"agree": 36, "disagree": 3, "too_close_to_tell": 6}, "mean_difference": -0.014, "mean_absolute_difference_as_percent_of_the_mean_size": 11.9, "mean_absolute_difference_in_changes_between_members_as_percent_of_their_mean_size": 26.9}, "optB88-vdW against r²SCAN+rVV10": {"on_each_member's_sign": {"agree": 10, "disagree": 0}, "on_each_pair's_order": {"agree": 36, "disagree": 4, "too_close_to_tell": 5}, "mean_difference": -0.009, "mean_absolute_difference_as_percent_of_the_mean_size": 11.8, "mean_absolute_difference_in_changes_between_members_as_percent_of_their_mean_size": 25.6}, "HSE06-D3(BJ) against r²SCAN+rVV10": {"on_each_member's_sign": {"agree": 5, "disagree": 0}, "on_each_pair's_order": {"agree": 7, "disagree": 0, "too_close_to_tell": 3}, "mean_difference": -0.014, "mean_absolute_difference_as_percent_of_the_mean_size": 5.0, "mean_absolute_difference_in_changes_between_members_as_percent_of_their_mean_size": 23.9}, "ωB97M-V against r²SCAN+rVV10": {"on_each_member's_sign": {"agree": 4, "disagree": 0}, "on_each_pair's_order": {"agree": 5, "disagree": 0, "too_close_to_tell": 1}, "mean_difference": 0.112, "mean_absolute_difference_as_percent_of_the_mean_size": 18.4, "mean_absolute_difference_in_changes_between_members_as_percent_of_their_mean_size": 8.3}}}, {"quantity": "the fastest reaction's effective free-energy barrier G at 250 °C and 10 Pa, in eV, such that its rate for a site is (kT/h) exp(−G/kT)", "methods_and_checks": ["Plane-wave PAW DFT on slabs in the DFT code. Learned potentials proposed the structures, r²SCAN+rVV10 converged them, and any other method is a single point on those. Energies have no zero-point terms. The fastest of the searched reactions is taken for each member, by transition-state theory at 250 °C and 10 Pa, so its sort can change along the series. No rate can exceed the gas's collisions with a site. A star marks what is bound to the surface, and an amorphous face is one small patch, whose sites may not be typical. A product can fall back until its by-product leaves, or until a further step uses it up, which is assumed to take a second. An H atom that splits off an arriving molecule on a metal is assumed not to return. This method's transition states missed our check against measurements: r²SCAN+rVV10 put 18 of 19, mostly of small molecules on silicon and metals, lower against the gas than experiments do, and was off by 0.38 eV on average (76% of their mean size, or 3.7 decades in a rate at 250 °C), and rev-vdW-DF2 by 0.30 eV (59%). A second check judged r²SCAN+rVV10's mean errors by pass marks that we fixed beforehand. Its measurements are mostly of small molecules, and its desorptions mostly of weakly bound ones, near 200 K. The 55 free-energy barriers to desorption from metals were 22% off, mostly too high, which passes, but is no better than guessing one value for all (rev-vdW-DF2 was 30% off, mostly too low, and misses). Without Au and Ag r²SCAN+rVV10's error is 32%, which would miss. The 31 on bare oxides and graphite were 18% off, which passes (rev-vdW-DF2 was 29% off, and misses). The 20 prefactors of desorption were 1.5 decades off, mostly too high, which only just passes, but is no better than guessing one value for all. The 16 free-energy barriers to a first reaction on metals were 26% off, mostly too low, which misses (rev-vdW-DF2 was 26% off, mostly too low, and misses). The 14 free-energy barriers to a layer's decomposition on metals were 51% off, mostly too high, which misses, and is no better than guessing one value for all (rev-vdW-DF2 was 50% off, and misses). The worst was four times too high, in a perfect layer that left its fragments no free site, and 3 more layers gave no value. The 10 chances that a precursor reacts at a collision were 4.2 decades off, too high in 8, which misses, and is no better than guessing one value for all (rev-vdW-DF2 was 4.0 decades off, too high in 8, and misses). About half of those references are our estimates from the dose that saturates a face, whereas the calculation is for its best site. The 12 chances that H₂ or CH₄ reacts at a collision with a metal were 1.6 decades off, too high in 12, which passes (rev-vdW-DF2 was 1.0 decades off, too high in 10, and passes). The 43 full layers' densities were 27% off, which misses. On metals the outcome was right for 42 of 43 molecules that react on heating, and 18 of 27 that leave whole, which misses. Another 5 of its slowest cases hadn't ended. No rate was checked for a precursor of Mo, Ru or Hf, on a native oxide, or for any precursor on a layer. These are calculated steps on ideal slabs, and no forecast of whether or where a film grows, even where the methods agree. A rule that we built on such steps called 22 of 50 published cases of selective deposition rightly (44%), where always saying “no selectivity” gets 25."], "members": [{"member": "Cu₂O(100) with 5.6 bridging OH per nm² (a model of copper's native oxide)", "note": "O–H* + TiCl₄ → O–TiCl₃* + HCl. Bonds other than its own changed too, and the energies include that. In r²SCAN+rVV10 that rate is 10^4.2 s⁻¹. The face has rearranged under the bound molecule, in that 1 of its Cu–O bonds parted. The binding includes that, and no barrier to it was searched for.", "r²SCAN+rVV10": 0.92, "rev-vdW-DF2": 0.98, "optB88-vdW": 0.92, "HSE06-D3(BJ)": 0.92}, {"member": "TiN(111), with a full layer of O in the places of the next N, and H on one O in three", "note": "O–H* + TiCl₄ → O–TiCl₃* + HCl. In r²SCAN+rVV10 that rate is 10^3.5 s⁻¹. Our oxidised TiN ends in a closed, ordered layer, in which each O is bonded to three Ti, with no terminal OH or open Ti. In r²SCAN+rVV10 at 250 °C, eight inhibitors reacted 3 to 26 decades more slowly on it than on our amorphous TiO₂, so a real, disordered oxide on TiN may be far more reactive.", "r²SCAN+rVV10": 0.99, "rev-vdW-DF2": 1.1, "optB88-vdW": 0.94}, {"member": "a disordered RuO₂ layer on Ru(0001), with 3.8 OH per nm² (a model of ruthenium's native oxide)", "note": "O–H* + TiCl₄ → O–TiCl₃* + HCl. In r²SCAN+rVV10 its products lie 0.29 eV above that top, which can matter more to its rate. In r²SCAN+rVV10 that rate is 10^2.4 s⁻¹. Even unreacted, the molecule stays bound for over a second.", "r²SCAN+rVV10": 1.1, "rev-vdW-DF2": 1.33, "optB88-vdW": 1.31}, {"member": "amorphous Al₂O₃ with 7.2 OH per nm²", "note": "O–H* + TiCl₄ → O–TiCl₃* + HCl. In r²SCAN+rVV10 its products lie 0.24 eV above that top, which can matter more to its rate. In r²SCAN+rVV10 that rate is 10^4.2 s⁻¹.", "r²SCAN+rVV10": 0.91, "rev-vdW-DF2": 0.93, "optB88-vdW": 0.92, "HSE06-D3(BJ)": 0.91, "ωB97M-V": 0.92}, {"member": "amorphous HfO₂ with 6.7 OH per nm²", "note": "O–H* + TiCl₄ → O–TiCl₃* + HCl. In r²SCAN+rVV10 that rate is 10^4.2 s⁻¹. Even unreacted, the molecule stays bound for over a second. One of the face's protons moved to, or well towards, another atom under the bound molecule. The binding includes that, and no barrier to it was searched for. The bound molecule has a bond far longer than in the gas (Ti–Cl, by 23%), so it's only loosely called whole.", "r²SCAN+rVV10": 0.92, "rev-vdW-DF2": 0.92, "optB88-vdW": 0.92, "HSE06-D3(BJ)": 0.92, "ωB97M-V": 0.93}, {"member": "amorphous TiO₂ with 4.1 OH per nm²", "note": "O–H* + TiCl₄ → O–TiCl₃* + HCl. One of its bonds parts where no saddle was located, so its saddle is that of another stage. In r²SCAN+rVV10 its products lie 0.29 eV above that top, which can matter more to its rate. In r²SCAN+rVV10 that rate is 10^4.2 s⁻¹. The bound molecule has a bond far longer than in the gas (Ti–Cl, by 22%), so it's only loosely called whole.", "r²SCAN+rVV10": 0.91, "rev-vdW-DF2": 0.91, "optB88-vdW": 0.91, "HSE06-D3(BJ)": 0.91, "ωB97M-V": 0.91}, {"member": "bare Co(0001)", "note": "TiCl₄ → TiCl₃* + Cl*. No value is given, since a reaction is crossed far faster than any lasts, so that the rate would rest on what happens next. Even unreacted, the molecule stays bound for over a second."}, {"member": "bare Mo(110)", "note": "TiCl₄ → TiCl₂* + Cl* + Cl*, in which further bonds part too. Its top has no imaginary vibration among the atoms that were moved, so it's very flat, or needs more of the face to move. One of its bonds parts where no saddle was located, so its saddle is that of another stage. Its saddle is very loose, or another motion's. Bonds other than its own changed too, and the energies include that. No value is given, since a reaction is crossed far faster than any lasts, so that the rate would rest on what happens next. Even unreacted, the molecule stays bound for over a second. The bound molecule has a bond far longer than in the gas (Ti–Cl, by 23%), so it's only loosely called whole."}, {"member": "bare Ru(0001)", "note": "TiCl₄ → TiCl₃* + Cl*. One of its bonds parts where no saddle was located, so its saddle is that of another stage. No value is given, since a reaction is crossed far faster than any lasts, so that the rate would rest on what happens next. Even unreacted, the molecule stays bound for over a second."}, {"member": "bare TiN(100)", "note": "TiCl₄ → TiCl₃* + Cl*. No value is given, since a reaction is crossed far faster than any lasts, so that the rate would rest on what happens next. Even unreacted, the molecule stays bound for over a second."}, {"member": "bare W(110)", "note": "TiCl₄ → TiCl₂* + Cl* + Cl*, in which further bonds part too. A path with no barrier was found. Bonds other than its own changed too, and the energies include that. In r²SCAN+rVV10 that rate is 10^4.2 s⁻¹. Even unreacted, the molecule stays bound for over a second.", "r²SCAN+rVV10": 0.91, "rev-vdW-DF2": 0.91, "optB88-vdW": 0.91}, {"member": "methylated amorphous SiO₂ (a model of SiOCH), with 2.8 Si–CH₃ and 1.4 OH per nm²", "note": "O–H* + TiCl₄ → O–TiCl₃* + HCl. In r²SCAN+rVV10 that rate is 10^0.3 s⁻¹.", "r²SCAN+rVV10": 1.32, "rev-vdW-DF2": 1.38, "optB88-vdW": 1.22, "HSE06-D3(BJ)": 1.22, "ωB97M-V": 1.42}], "agreement": {"margin": 0.05, "all methods": {"on_each_member's_sign": {"agree": 8, "disagree": 0}, "on_each_pair's_order": {"agree": 12, "disagree": 1, "too_close_to_tell": 15}}, "rev-vdW-DF2 against r²SCAN+rVV10": {"on_each_member's_sign": {"agree": 8, "disagree": 0}, "on_each_pair's_order": {"agree": 17, "disagree": 0, "too_close_to_tell": 11}, "mean_difference": 0.06, "mean_absolute_difference_as_percent_of_the_mean_size": 6.0, "mean_absolute_difference_in_changes_between_members_as_percent_of_their_mean_size": 58.6}, "optB88-vdW against r²SCAN+rVV10": {"on_each_member's_sign": {"agree": 8, "disagree": 0}, "on_each_pair's_order": {"agree": 12, "disagree": 1, "too_close_to_tell": 15}, "mean_difference": 0.00875, "mean_absolute_difference_as_percent_of_the_mean_size": 4.6, "mean_absolute_difference_in_changes_between_members_as_percent_of_their_mean_size": 60.8}, "HSE06-D3(BJ) against r²SCAN+rVV10": {"on_each_member's_sign": {"agree": 5, "disagree": 0}, "on_each_pair's_order": {"agree": 4, "disagree": 0, "too_close_to_tell": 6}, "mean_difference": -0.02, "mean_absolute_difference_as_percent_of_the_mean_size": 2.0, "mean_absolute_difference_in_changes_between_members_as_percent_of_their_mean_size": 24.1}, "ωB97M-V against r²SCAN+rVV10": {"on_each_member's_sign": {"agree": 4, "disagree": 0}, "on_each_pair's_order": {"agree": 3, "disagree": 0, "too_close_to_tell": 3}, "mean_difference": 0.03, "mean_absolute_difference_as_percent_of_the_mean_size": 3.0, "mean_absolute_difference_in_changes_between_members_as_percent_of_their_mean_size": 24.2}}}]}